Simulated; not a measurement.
{"fragment": "SiCl3OC(CH3)(CHC(CH3)(O))", "formula": "SiC5H7O2Cl3", "face": "NiSi(010)", "about": "Part of a network of reactions for the thermal atomic layer deposition of NiSi on itself. The slab was cut from the crystal at rev-vdW-DF2's lattice (a = 5.156, b = 3.364, c = 5.600 Å), and is 6.7 Å thick, with its lowest 40% of atoms held and Ni and Si outermost. In rev-vdW-DF2 its surface energy is 16% above that of the lowest face that was tried, (111), at chemical potentials midway between those of the film's equilibria with its two neighbouring solids. In rev-vdW-DF2's tests of this slab with Cl, CO and an adatom, a finer k-mesh than the energies' moved an energy of adsorption by up to 0.01 eV (0.9%), a wider cell (where the site was the same) by 0.05 eV (3.9%), and more held layers by 0.03 eV (2.3%), where the percentages are of those energies' mean size. Large adsorbates in the wide cell also shift the top atoms sideways, by up to 0.5 Å, which those tests don't cover. ", "method": "Plane-wave PAW DFT. rev-vdW-DF2 made the structures and vibrations, from starts that learned potentials proposed, and r²SCAN+rVV10, optB88-vdW and RPBE are single points on those structures. optB88-vdW is close kin to rev-vdW-DF2, so their agreement shows little, and RPBE has no dispersion, so it binds large fragments too weakly. A star marks what is adsorbed. Each fragment is alone in its cell on a clean face, where a film that grows is crowded and rough. Energies are electronic, with no zero-point energy unless they say so. The slab is Ni60Si60, with its lowest 48 atoms held, in a cell of 1.73 nm² by 25 Å, with a dipole correction. Its k-mesh is 2×2 shifted for structures and 3×3 shifted for energies, which are extrapolated from a Gaussian smearing of 0.2 eV. Each energy had a search for lower electronic states. rev-vdW-DF2's also tested for a magnet, and the other methods have spin only where it found one. Free molecules and solids were relaxed in rev-vdW-DF2 too, in cells and meshes of their own, and each method has one cutoff for them and the slab. Atoms count as bonded within 1.22 times the sum of their covalent radii plus 0.1 Å, and hollows of different stacking aren't told apart. Wavenumbers are with the slab held still, so by the reduced mass the stretch of a bond to one of its atoms is too low, by up to about half where that atom is much the lighter.", "search": "The learned potential PET-MAD relaxed 112 starts, which were made by bringing the free molecule down onto the face, so a form that lies behind a barrier isn't among them. It then tried 96 changes to the lowest. Another learned potential relaxed 144 more starts. DFT relaxed 5 of the proposed structures. Its state came from none of those searches' starts, but from a second search or a saddle's descent.", "known_errors": ["Against 9 binding energies of H, O and small molecules on Ru, Rh and Ir, derived from measurements, the mean absolute error was 0.33 eV (29% of the mean size) in rev-vdW-DF2, 0.49 (43%) in r²SCAN+rVV10, 0.33 (29%) in optB88-vdW and 0.29 (25%) in RPBE. In rev-vdW-DF2, all of them were too strong. RPBE's error is mostly that of NH₃ and two alkanes, which it binds too weakly or not at all. In rev-vdW-DF2, 7 differences between them of over 0.2 eV (0.61 on average) were 25% off, and 100% had the right sign. So rev-vdW-DF2 missed our pass mark (0.2 eV and 25%, with differences under 50% off and 85% right in sign). Trends between faces are barely tested. No measured case had a halogen, a precursor or a large ligand, or was on Mo or a compound.", "A random 75 early fragments were searched again, about three times as hard and from another seed. In rev-vdW-DF2 that found a state over 0.1 eV lower (3% of a mean formation energy) in 6 of them, by at most 0.8 eV. The larger ones among them had had about 50 to 65 starts on PET-MAD, where later ones have 112."], "adsorption_energy_eV": {"reaction": "SiCl3OC(CH3)(CHC(CH3)(O))(g) → SiCl3OC(CH3)(CHC(CH3)(O))*", "rev-vdW-DF2": -2.51, "r²SCAN+rVV10": -3.03, "optB88-vdW": -2.58, "signs": "agree"}, "formation_energy_eV": {"reaction": "5 CH4(g) + 2 H2O(g) + SiH4(g) + 3 HCl(g) → SiCl3OC(CH3)(CHC(CH3)(O))* + 12 H2(g)", "rev-vdW-DF2": -0.01, "r²SCAN+rVV10": 0.0, "optB88-vdW": -0.3, "signs": "differ, but only by RPBE's"}, "desorption": {"about": "Whole, by detailed balance with an ideal gas, assuming that every collision sticks with no barrier, on 15 sites a nm². It may react sooner. The adsorbate's atoms vibrate harmonically on a rigid slab, with imaginary modes and those under 50 cm⁻¹ raised to that, which understates the entropy of what is loosely bound.", "°C": [200, 300, 400], "rev-vdW-DF2_zero_point_change_on_adsorbing_eV": -0.04, "free_energy_of_adsorption_at_10_Pa_eV": {"rev-vdW-DF2": [-0.94, -0.6, -0.27], "r²SCAN+rVV10": [-1.45, -1.11, -0.78], "optB88-vdW": [-1.0, -0.66, -0.33]}, "log10_rate_constant_per_s": {"rev-vdW-DF2": [-6.3, -1.6, 1.6], "r²SCAN+rVV10": [-11.7, -6.1, -2.2], "optB88-vdW": [-6.9, -2.1, 1.2], "range": [5.4, 4.5, 3.8]}, "unbound_at_this_structure_or_too_weakly_bound_for_a_rate_in": ["RPBE"]}, "in_rev-vdW-DF2": {"bonded": "C to 1 Ni and 1 Si; O to 1 Si; C to 1 Si (×2); Cl to 1 Ni", "bonds_to_the_slab_Å": {"C5–Ni(s)": [2.08], "C5–Si(s)": [2.28], "O6–Si(s)": [1.67], "C7–Si(s)": [1.96], "C9–Si(s)": [1.99], "Cl18–Ni(s)": [2.56]}, "own_bonds_Å": {"C1–C5": 1.52, "C5–O6": 1.49, "C5–C7": 1.53, "C7–C9": 1.55, "C9–C10": 1.53, "C9–O14": 1.47, "O14–Si15": 1.61, "Si15–Cl16": 2.04, "Si15–Cl17": 2.04, "Si15–Cl18": 2.08}, "bader_charge_e": -2.24, "bader_charges_e": {"C1": 0.04, "C5": 0.18, "O6": -1.28, "C7": -0.56, "C9": -0.12, "C10": 0.01, "O14": -1.36, "Si15": 2.96, "Cl16": -0.73, "Cl17": -0.73, "Cl18": -0.73}, "work_function_eV": {"clean": 5.02, "with_it": 4.79}, "d_band_centre_of_the_bonded_atoms_when_clean_eV": -1.76, "largest_move_of_a_slab_atom_Å": 0.2, "wavenumbers_cm-1": "19 38 60 73 96 110 138 159 172 189 208 217 234 245 257 274 293 317 349 418 420 468 524 535 548 588 651 683 733 744 841 932 972 991 1009 1014 1051 1086 1098 1128 1250 1338 1342 1376 1413 1419 1420 2806 2838 2894 2949 2988 3003 3067", "poses_and_their_eV_above_it_on_the_structures_mesh": [["C to 1 Ni and 1 Si; O to 1 Si; C to 1 Si (×2); Cl to 1 Ni", 0.0], ["C to 1 Ni and 1 Si; O to 1 Si (×2); C to 1 Ni; C to 1 Si", 0.12], ["O to 1 Si; C to 1 Si", 0.18], ["O to 1 Si; C to 1 Si", 0.25]], "structure_Å": "C1 0.00 0.00 2.80; H2 -0.04 -1.09 2.90; H3 -0.42 0.46 3.72; H4 1.05 0.31 2.73; C5 -0.76 0.51 1.59; O6 -0.46 1.97 1.51; C7 -2.29 0.46 1.64; H8 -2.58 1.10 2.50; C9 -3.05 -0.88 1.80; C10 -4.42 -0.61 2.40; H11 -5.00 0.11 1.77; H12 -4.31 -0.15 3.39; H13 -5.04 -1.52 2.48; O14 -2.31 -1.72 2.75; Si15 -2.56 -3.13 3.47; Cl16 -3.23 -2.89 5.38; Cl17 -0.82 -4.18 3.48; Cl18 -4.01 -4.26 2.48; Si(s) 0.28 1.80 0.03; Ni(s) 0.15 -0.44 0.00; Si(s) -3.04 1.31 0.04; Si(s) -3.10 -1.90 0.08; Ni(s) -3.23 -4.25 0.05"}, "run_times": ["a search for a fragment's poses with the learned potential PET-MAD (138 atoms): 2,148 s on 16 vCPUs (Intel Xeon).", "relaxations with a learned potential, and not DFT (138 atoms): 69 s on one shared H100.", "rev-vdW-DF2 relaxation of a slab, 6 runs (120 to 138 atoms): 98 to 730 s each on 16 vCPUs (Intel Xeon, Intel Xeon 6975P-C).", "rev-vdW-DF2 single point on a slab, with a search for lower electronic states, 2 runs (120 atoms): 95 to 746 s each on 16 vCPUs (Intel Xeon).", "r²SCAN+rVV10 single point on a slab, with a search for lower electronic states, 2 runs (120 to 138 atoms): 472 to 653 s each on 16 vCPUs (AMD EPYC 9755, Intel Xeon).", "optB88-vdW single point on a slab, with a search for lower electronic states, 2 runs (120 to 138 atoms): 124 to 221 s each on 16 vCPUs (AMD EPYC, AMD EPYC 9755).", "RPBE single point on a slab, with a search for lower electronic states, 2 runs (120 to 138 atoms): 119 to 164 s each on 16 vCPUs (AMD EPYC 9755, Intel Xeon).", "a run of the DFT code that needed more memory (138 atoms): 842 s on 16 vCPUs (Intel Xeon 6975P-C).", "rev-vdW-DF2 single point on a slab, with a search for lower electronic states (138 atoms): 588 s on 32 vCPUs (AMD EPYC 9755).", "rev-vdW-DF2 force constants of an adsorbate by finite differences in the DFT code, 3 runs (138 atoms): 1,652 to 2,183 s each on 16 vCPUs (AMD EPYC 9755, Intel Xeon 6975P-C)."]}